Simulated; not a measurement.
{"material": "amorphous Sn₃₈Ga₃₂In₃₀ oxide", "nominal_atomic_percent": {"Ga": 11.9, "In": 11.15, "O": 62.83, "Sn": 14.13}, "how_its_cells_were_made": "The learned potential PET-MAD-S 1.6 cooled 6 melts of about 100 atoms (starting temperature 3300 to 4100 K) at 73 to 91 K/ps, with its pressure corrected to DFT's, to 45% of their starting temperature, and then to 300 K in a few ps. VASP, in r²SCAN+rVV10 without spin, then relaxed each glass's atoms and volume at 0 K. Springs kept the hot anions from pairing. So fast a quench leaves more disorder than a real glass has, and the composition may really crystallise or unmix.", "cells": 6, "density": {"method": "The volume that VASP's r²SCAN+rVV10 gave after the learned potential's quench.", "known_error": "It was 4% from the measured density (root mean square) in 45 oxide glasses and dense films.", "g_per_cm3": 6.31}, "thermal_conductivity": {"method": "Calculated by the harmonic theory of Allen and Feldman, in r²SCAN+rVV10 without spin, by our plane-wave PAW DFT code. That relaxed each cell's atoms again at its volume, to 0.003 eV/Å, and found its force constants by perturbation theory, at 500 eV and Γ. They were interpolated to 4×4×4 wavevectors, with the long-ranged forces of the Born charges. A mode's diffusivity sums its couplings to the others by the heat flux, and we gave that sum's delta function a Gaussian's standard deviation of 1 to 1.1 meV, which is four spacings of the lower half of the modes. The modes have Bose–Einstein statistics, and the structure is frozen at every temperature. Anharmonicity, the long free paths of sound waves, any electrons' heat and a film's interfaces are left out.", "known_error": "It usually reads low, and it failed its check on films. For about 55 bulk oxide glasses at room temperature, it gave a median 0.8 of the measured value, and 0.65 to 1.1 for eight in ten. About a quarter of those were measured as diffusivities, which we multiplied by our own heat capacities. For 19 oxide and nitride films the median was 0.8 too, but that range was 0.5 to 1.6, and it predicted the changes between one laboratory's films no better than assuming none. In–Zn and In–Ga–Zn oxides read 0.45 to 0.75, and no oxide of Hf or Zr could be checked. Other temperatures are nearly unchecked, and the cold values can be much lower still, as Si₃N₄'s was at 100 K.", "numerical_tests": "In tests on three to fourteen oxide cells each, other k-points, a higher cutoff or HSE06 moved the value at 300 K by under 2%. Twice the atoms moved Al₂O₃'s by 2%, and SiO₂'s by −1 ± 8%. VASP's force constants, with our own sum, agreed within 3% in two cells.", "cautions": ["Some of these results are doubtful; see the notes after them."], "at_300_k_w_per_m_k": 0.817, "its_standard_error_over_the_cells": 0.02, "by_cell_at_300_k_w_per_m_k": {"1": 0.758, "2": 0.854, "3": 0.865, "4": 0.793, "5": 0.82, "6": 0.812}, "thermal_diffusivity_at_300_k_mm2_per_s": 0.328, "by_temperature_w_per_m_k": {"100 K": 0.447, "150 K": 0.594, "200 K": 0.696, "250 K": 0.767, "300 K": 0.817, "400 K": 0.879, "500 K": 0.913, "600 K": 0.933}, "notes_on_the_results": {"cautions": ["In cells 1 and 2, some interpolated modes away from Γ are imaginary, and are left out."]}}, "minimum_thermal_conductivity": {"method": "Cahill and Pohl's formula, for comparison, with the speeds of sound from Voigt's averages of VASP's r²SCAN+rVV10 elastic constants. For those a learned potential proposed how the ions follow a strain.", "known_error": "For about 75 oxides and nitrides, the value at 300 K was a median 1.0 times the measured one, and 0.7 to 1.6 for eight in ten. Such cells' Young's moduli average about a fifth under the measured ones, so the speeds are probably a tenth low.", "longitudinal_and_transverse_speeds_km_per_s": [5.21, 2.64], "at_300_k_w_per_m_k": 0.95, "at_high_temperature_w_per_m_k": 1.1}, "thermodynamics": {"method": "Our harmonic sums over the same r²SCAN+rVV10 modes of our DFT code, at constant volume.", "known_error": "They weren't checked against measurements. They leave out anharmonicity, expansion, the glass transition and the configurational entropy.", "heat_capacity_j_per_g_k": {"100 K": 0.168, "150 K": 0.249, "200 K": 0.313, "250 K": 0.36, "300 K": 0.395, "400 K": 0.44, "500 K": 0.465, "600 K": 0.481}, "vibrational_entropy_at_300_k_j_per_k_and_mole_of_atoms": 20.2, "zero_point_energy_mev_per_atom": 67.2}, "vibrations": {"method": "Our sums over the same harmonic r²SCAN+rVV10 modes and Allen–Feldman diffusivities of our DFT code, with the cells pooled. A participation ratio is 1 where all atoms share a mode's energy equally.", "known_error": "They weren't checked against measurements. In four cells of various glasses, VASP's wavenumbers agreed within about 5 cm⁻¹ (root mean square). So small a cell describes the lowest band poorly, and overstates a localised mode's participation ratio.", "columns": ["per cent of the modes", "their mean diffusivity in mm²/s", "per cent of the conductivity at 300 K", "their mean participation ratio at Γ", "per cent of the infrared intensity at Γ, by the Born charges of every cell"], "by_wavenumber_per_cm": {"0 to 50": [1.6, 0.965, 6.0, 0.19, 0.2], "50 to 100": [7.6, 0.522, 15.7, 0.27, 1.1], "100 to 150": [10.5, 0.434, 17.8, 0.32, 1.9], "150 to 200": [9.7, 0.39, 14.3, 0.38, 4.0], "200 to 250": [9.4, 0.328, 11.2, 0.4, 6.4], "250 to 300": [8.2, 0.262, 7.5, 0.4, 7.3], "300 to 350": [6.6, 0.221, 4.8, 0.34, 8.0], "350 to 400": [5.4, 0.203, 3.4, 0.27, 8.6], "400 to 450": [5.4, 0.217, 3.4, 0.24, 11.1], "450 to 500": [5.9, 0.243, 3.8, 0.25, 13.3], "500 to 550": [6.1, 0.249, 3.7, 0.26, 12.2], "550 to 600": [5.8, 0.244, 3.1, 0.24, 10.5], "600 to 650": [5.2, 0.22, 2.3, 0.22, 5.7], "650 to 700": [5.2, 0.191, 1.8, 0.19, 4.9], "700 to 750": [4.2, 0.133, 0.9, 0.14, 2.8], "750 to 800": [2.7, 0.055, 0.2, 0.07, 1.6], "800 to 850": [0.6, 0.031, 0.0, 0.03, 0.6]}}, "dielectric_response": {"method": "Perturbation theory in r²SCAN+rVV10 by our DFT code, on a shifted 2×2×2 mesh, with the ions' part from the harmonic modes at Γ. One soft mode can dominate that part in a cell, so these are medians over every cell.", "known_error": "These weren't themselves checked against measurements. In 356 oxide cells both constants were a median 2% above those of a method in VASP, whose static constant erred by about 25% against measured oxides. That one was 1.6 to 1.8 times too high for five of nine films with much La or Zr, and only 0.4 to 0.6 of the four highest measured constants, those of Nb₂O₅, SrTa₂O₆, LaLuO₃ and a bismuth borate.", "electronic_dielectric_constant": 4.15, "static_dielectric_constant": 14.6, "mean_born_charges_e": {"Ga": 3.03, "In": 3.33, "O": -2.07, "Sn": 4.03}}, "run_times": ["r²SCAN+rVV10 relaxation, perturbation theory with a field and Allen–Feldman sums in our DFT code, 6 runs (97 to 102 atoms): 577 to 658 s each on 16 vCPUs (AMD EPYC)."]}